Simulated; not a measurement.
{"formula": "Li3SbS4", "space_group": "I-42m", "property": "band gap", "method": {"name": "HSE06, without phonons or spin–orbit coupling, but for the values that name the coupling", "program": "dft", "known_error": "In our tests on 150 semiconductors to which it gave 1 to 4 eV, HSE06 missed the measured gap by 0.3 eV on average, and was up to about 1 eV too narrow in ionic ones."}, "notes": ["The change that spin–orbit coupling makes to the gap is from HSE06 made self-consistent with it.", "Coordinates of k are in the reciprocal axes of the conventional cell."], "structure": {"cell": {"a": 5.653, "c": 10.911}, "sites": [["Li", "2a", 0, 0, 0], ["Li", "4d", 0, 0.5, 0.25], ["Sb", "2b", 0, 0, 0.5], ["S", "8i", 0.2389, 0.2389, 0.3746]], "relaxed_in": "r²SCAN", "starting_structure": "a calculated one from the Materials Project"}, "values": {"band_gap_eV": 3.33, "gap_type": "indirect", "valence_top_at": "Γ", "conduction_bottom_at": "zone-boundary point k = (0.5, 0.5, 0)", "least_direct_gap_eV": 3.37, "least_direct_gap_at": "Γ", "band_gap_with_spin_orbit_eV": 3.31, "least_direct_gap_with_spin_orbit_eV": 3.35}, "ground_state": {"method": "r²SCAN", "program": "dft", "energy_above_hull_meV_per_atom": 0, "band_gap_eV": 2.64, "band_gap_with_spin_orbit_eV": 2.62, "magnetic_order": "none"}, "run_times": {"this_property": ["HSE06 single point with band energies, 2 runs (8 atoms): 5 s (3×3×3 k-mesh, bands at 1 k-point) and 15 s (75 k-points, bands at 4 k-points) on 16 vCPUs.", "HSE06+SOC single point with band energies (8 atoms, 3×3×3 k-mesh, bands at 1 k-point): 14 s on 16 vCPUs (AMD EPYC).", "Together these used 9.1 vCPU-minutes."]}}